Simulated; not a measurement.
{"formula": "Eu2Mo4O15", "space_group": "P-1", "property": "electric field gradients and quadrupole couplings", "method": {"name": "r²SCAN", "program": "dft", "known_error": "In our tests on 74 crystals, none a known magnet or with a U, 83 quadrupole couplings lay typically 10% from the measured ones, but small ones can be far off, and in four salts with nearly degenerate d orbitals Fe's Mössbauer splittings were mostly 1.6 to 3 times too large."}, "notes": ["The gradients are for atoms at rest. Vzz is the tensor's principal value of largest size. A coupling is the size of eQVzz/h, for the isotope's tabulated quadrupole moment Q (Stone, IAEA, INDC(NDS)-0833, 2021). A site's number counts its element's sites in the structure's order.", "Spin–orbit coupling is left out, which can move the gradients at and beside Eu. In our tests it moved some heavy elements' by next to nothing, and Bi's in Bi₂Se₃ by over half.", "The gradients are those of the magnetic state, whose order, uneven filling of the orbitals or slight distortion can give a site a gradient or an asymmetry that the structure's symmetry forbids. Where it makes a site's atoms differ, the largest is given. An NQR line leaves out the hyperfine field of that order, which would split it.", "The remaining notes are on the crystal's structure and ground state.", "r²SCAN puts Eu's filled 4f levels too high, which narrows the gap of a compound of divalent Eu or closes it, and its volume can be 5% too small. It also binds trivalent Eu too weakly, by about 0.6 eV for each Eu atom beyond its usual error, in our test against measurement.", "Beside the open 4f shell of trivalent Ce, Eu or Yb, the gap in r²SCAN usually opens at the 4f levels, and was 4 to 8 times too narrow in our tests on five oxides.", "r²SCAN can choose the wrong magnetic order, or give one to a crystal that really has none."], "caution": "Some of these results are doubtful; see the notes after them.", "structure": {"cell": {"a": 9.366, "b": 10.968, "c": 11.5, "alpha": 104.55, "beta": 109.22, "gamma": 108.76}, "sites": [["Eu", "2i", 0.2136, 0.5561, 0.5888], ["Eu", "2i", 0.2354, 0.7236, 0.1765], ["Eu", "2i", 0.3345, 0.1596, 0.7984], ["Mo", "2i", 0.0689, 0.3699, 0.2023], ["Mo", "2i", 0.0847, 0.8113, 0.4481], ["Mo", "2i", 0.0888, 0.0331, 0.1819], ["Mo", "2i", 0.2668, 0.4836, 0.919], ["Mo", "2i", 0.4148, 0.2771, 0.5181], ["Mo", "2i", 0.4767, 0.0645, 0.1337], ["O", "1a", 0, 0, 0], ["O", "2i", 0.033, 0.4393, 0.3414], ["O", "2i", 0.0335, 0.6622, 0.4919], ["O", "2i", 0.0534, 0.4214, 0.8852], ["O", "2i", 0.0939, 0.0024, 0.8002], ["O", "2i", 0.1036, 0.2003, 0.6661], ["O", "2i", 0.1095, 0.8803, 0.1681], ["O", "2i", 0.1165, 0.7125, 0.9483], ["O", "2i", 0.149, 0.2456, 0.2255], ["O", "2i", 0.1885, 0.9664, 0.5926], ["O", "2i", 0.2215, 0.508, 0.1959], ["O", "2i", 0.2243, 0.8054, 0.3772], ["O", "2i", 0.2455, 0.1188, 0.3801], ["O", "2i", 0.2907, 0.5184, 0.7836], ["O", "2i", 0.3258, 0.1088, 0.1652], ["O", "2i", 0.3365, 0.3573, 0.9457], ["O", "2i", 0.3336, 0.7879, 0.7529], ["O", "2i", 0.341, 0.4034, 0.5483], ["O", "2i", 0.3817, 0.6457, 0.0646], ["O", "2i", 0.4151, 0.0587, 0.9605], ["O", "2i", 0.4168, 0.6644, 0.5213], ["O", "2i", 0.4551, 0.9266, 0.1979], ["O", "2i", 0.474, 0.235, 0.6601]], "relaxed_in": "r²SCAN", "starting_structure": "a measured one from the Crystallography Open Database"}, "values": {"sites": {"Eu1": {"Vzz_1e21_V_per_m2": null}, "Eu2": {"Vzz_1e21_V_per_m2": null}, "Eu3": {"Vzz_1e21_V_per_m2": null}, "Mo1": {"Vzz_1e21_V_per_m2": -2.43, "asymmetry": 0.82, "isotope": "95Mo", "quadrupole_coupling_size_MHz": 1.29, "highest_NQR_line_MHz": 0.352}, "Mo2": {"Vzz_1e21_V_per_m2": 3.11, "asymmetry": 0.23, "isotope": "95Mo", "quadrupole_coupling_size_MHz": 1.66, "highest_NQR_line_MHz": 0.492}, "Mo3": {"Vzz_1e21_V_per_m2": -6.63, "asymmetry": 0.47, "isotope": "95Mo", "quadrupole_coupling_size_MHz": 3.53, "highest_NQR_line_MHz": 1.02}, "Mo4": {"Vzz_1e21_V_per_m2": -3.67, "asymmetry": 0.53, "isotope": "95Mo", "quadrupole_coupling_size_MHz": 1.95, "highest_NQR_line_MHz": 0.557}, "Mo5": {"Vzz_1e21_V_per_m2": 2.62, "asymmetry": 0.83, "isotope": "95Mo", "quadrupole_coupling_size_MHz": 1.39, "highest_NQR_line_MHz": 0.378}, "Mo6": {"Vzz_1e21_V_per_m2": -10.6, "asymmetry": 0.62, "isotope": "95Mo", "quadrupole_coupling_size_MHz": 5.63, "highest_NQR_line_MHz": 1.59}, "O1": {"Vzz_1e21_V_per_m2": 6.01, "asymmetry": 0.25, "Vzz_axis": "at 13° to its shortest bond (to Mo)", "isotope": "17O", "quadrupole_coupling_size_MHz": 3.72, "highest_NQR_line_MHz": 1.1}, "O2": {"Vzz_1e21_V_per_m2": 2.8, "asymmetry": 0.57, "Vzz_axis": "towards a neighbouring Mo", "isotope": "17O", "quadrupole_coupling_size_MHz": 1.73, "highest_NQR_line_MHz": 0.492}, "O3": {"Vzz_1e21_V_per_m2": 3.29, "asymmetry": 0.76, "Vzz_axis": "towards a neighbouring Mo", "isotope": "17O", "quadrupole_coupling_size_MHz": 2.04, "highest_NQR_line_MHz": 0.56}, "O4": {"Vzz_1e21_V_per_m2": 2.58, "asymmetry": 0.82, "Vzz_axis": "towards a neighbouring Mo", "isotope": "17O", "quadrupole_coupling_size_MHz": 1.6, "highest_NQR_line_MHz": 0.435}, "O5": {"Vzz_1e21_V_per_m2": 3.07, "asymmetry": 0.71, "Vzz_axis": "at 89° to its shortest bond (to Mo)", "isotope": "17O", "quadrupole_coupling_size_MHz": 1.9, "highest_NQR_line_MHz": 0.527}, "O6": {"Vzz_1e21_V_per_m2": 2.34, "asymmetry": 0.88, "Vzz_axis": "towards a neighbouring Mo", "isotope": "17O", "quadrupole_coupling_size_MHz": 1.45, "highest_NQR_line_MHz": 0.391}, "O7": {"Vzz_1e21_V_per_m2": 3.01, "asymmetry": 0.48, "Vzz_axis": "at 75° to its shortest bond (to Mo)", "isotope": "17O", "quadrupole_coupling_size_MHz": 1.86, "highest_NQR_line_MHz": 0.537}, "O8": {"Vzz_1e21_V_per_m2": 1.71, "asymmetry": 0.25, "Vzz_axis": "towards a neighbouring Mo", "isotope": "17O", "quadrupole_coupling_size_MHz": 1.06, "highest_NQR_line_MHz": 0.314}, "O9": {"Vzz_1e21_V_per_m2": 4.72, "asymmetry": 0.07, "Vzz_axis": "towards a neighbouring Mo", "isotope": "17O", "quadrupole_coupling_size_MHz": 2.92, "highest_NQR_line_MHz": 0.875}, "O10": {"Vzz_1e21_V_per_m2": 2.71, "asymmetry": 0.5, "Vzz_axis": "towards a neighbouring Mo", "isotope": "17O", "quadrupole_coupling_size_MHz": 1.68, "highest_NQR_line_MHz": 0.482}, "O11": {"Vzz_1e21_V_per_m2": 2.16, "asymmetry": 0.25, "Vzz_axis": "towards a neighbouring Mo", "isotope": "17O", "quadrupole_coupling_size_MHz": 1.34, "highest_NQR_line_MHz": 0.396}, "O12": {"Vzz_1e21_V_per_m2": 2.2, "asymmetry": 0.4, "Vzz_axis": "towards a neighbouring Mo", "isotope": "17O", "quadrupole_coupling_size_MHz": 1.36, "highest_NQR_line_MHz": 0.396}, "O13": {"Vzz_1e21_V_per_m2": 4.97, "asymmetry": 0.34, "Vzz_axis": "at 21° to its shortest bond (to Mo)", "isotope": "17O", "quadrupole_coupling_size_MHz": 3.08, "highest_NQR_line_MHz": 0.903}, "O14": {"Vzz_1e21_V_per_m2": 2.74, "asymmetry": 0.15, "Vzz_axis": "towards a neighbouring Mo", "isotope": "17O", "quadrupole_coupling_size_MHz": 1.7, "highest_NQR_line_MHz": 0.506}, "O15": {"Vzz_1e21_V_per_m2": 1.47, "asymmetry": 0.27, "Vzz_axis": "at 27° to its shortest bond (to Mo)", "isotope": "17O", "quadrupole_coupling_size_MHz": 0.911, "highest_NQR_line_MHz": 0.269}, "O16": {"Vzz_1e21_V_per_m2": 2.27, "asymmetry": 0.25, "Vzz_axis": "towards a neighbouring Mo", "isotope": "17O", "quadrupole_coupling_size_MHz": 1.41, "highest_NQR_line_MHz": 0.417}, "O17": {"Vzz_1e21_V_per_m2": 2.48, "asymmetry": 0.59, "Vzz_axis": "towards a neighbouring Mo", "isotope": "17O", "quadrupole_coupling_size_MHz": 1.54, "highest_NQR_line_MHz": 0.435}, "O18": {"Vzz_1e21_V_per_m2": 2.29, "asymmetry": 0.99, "isotope": "17O", "quadrupole_coupling_size_MHz": 1.42, "highest_NQR_line_MHz": 0.375}, "O19": {"Vzz_1e21_V_per_m2": 3.4, "asymmetry": 0.56, "Vzz_axis": "towards a neighbouring Mo", "isotope": "17O", "quadrupole_coupling_size_MHz": 2.11, "highest_NQR_line_MHz": 0.599}, "O20": {"Vzz_1e21_V_per_m2": 3.59, "asymmetry": 0.57, "Vzz_axis": "towards a neighbouring Mo", "isotope": "17O", "quadrupole_coupling_size_MHz": 2.22, "highest_NQR_line_MHz": 0.631}, "O21": {"Vzz_1e21_V_per_m2": 2.58, "asymmetry": 0.76, "Vzz_axis": "towards a neighbouring Mo", "isotope": "17O", "quadrupole_coupling_size_MHz": 1.6, "highest_NQR_line_MHz": 0.44}, "O22": {"Vzz_1e21_V_per_m2": 3.76, "asymmetry": 0.89, "Vzz_axis": "towards a neighbouring Mo", "isotope": "17O", "quadrupole_coupling_size_MHz": 2.32, "highest_NQR_line_MHz": 0.626}, "O23": {"Vzz_1e21_V_per_m2": 2.76, "asymmetry": 0.46, "Vzz_axis": "towards a neighbouring Mo", "isotope": "17O", "quadrupole_coupling_size_MHz": 1.71, "highest_NQR_line_MHz": 0.494}}}, "ground_state": {"method": "r²SCAN", "program": "dft", "energy_above_hull_meV_per_atom": 2, "magnetic_order": "ferromagnetic", "kind_of_order_is_decided_in_this_method": false}, "notes_on_the_results": {"notes": ["In 10²¹ V/m², Vzz comes out as +8.63 (asymmetry 0.48) at Eu1, +11.0 (asymmetry 0.47) at Eu2 and +7.68 (asymmetry 0.86) at Eu3. That isn't given as a value, since the f shell isn't half full, and this calculation can't be relied on for which of its orbitals are filled.", "By Löwdin's projections, O1's p orbital along the axis of Vzz holds 1.51 electrons, and the two across it 1.66 each on average; O13's p orbital along the axis of Vzz holds 1.53 electrons, and the two across it 1.66 each on average; O9's p orbital along the axis of Vzz holds 1.53 electrons, and the two across it 1.68 each on average. These counts move charge from anions to cations, so they compare only between sites with like neighbours, and to about 0.03 electron. In our tests an imbalance of under 0.2 electron followed the gradient poorly.", "Where the asymmetry is near 1, Vzz's sign and axis say little.", "The remaining notes are on the crystal's structure and ground state.", "Its Eu has a moment of about 6 μB, which marks it as trivalent, or nearly so. The real trivalent ion has no moment in its ground state, since its orbital moment, which is left out here, cancels its spin. r²SCAN also puts its one empty majority-spin 4f level at or just above the Fermi level, which closes any real gap or makes it far too narrow.", "The magnetic order is undecided, since the lowest states are too close to rank with confidence."]}, "run_times": {"this_property": ["r²SCAN single point with electric field gradients (63 atoms, 48 k-points, spin-polarised): 11 min on 16 vCPUs (AMD EPYC).", "r²SCAN single point (63 atoms, 48 k-points, spin-polarised): 33 min on 16 vCPUs (Intel Xeon).", "Together these used 12 vCPU-hours."]}}